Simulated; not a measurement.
{"formula": "Ho5Ni2Bi", "space_group": "I4/mcm", "property": "orbital make-up of the electronic states", "method": {"name": "r²SCAN, with Löwdin's projections of the states", "program": "our DFT code", "known_error": "In our tests on 61 crystals, our DFT code and VASP agreed within 0.05 eV on a centre and 1 point on a share nine times in ten, but another choice of orbitals often changes a share by 10 to 60% of itself, and typically moves a centre by 0.1 eV, or by 0.3 for an early metal's d and 0.7 for a metal's p."}, "notes": ["Our DFT code projects the states on free atoms' orbitals, made orthogonal by Löwdin's method, and our own script averages over energy, so counts and shares are approximate.", "A shell's centre is the mean energy of the middle 80% of its filled states, over all its element's atoms, and its marks are the means around their 10% and 90% points. Its count includes its share of the bonds, so a formally empty shell has one too.", "Energies are from the Fermi level, and states are counted down to −12 eV, or −17 for Ho 5d, Bi 6s and Bi 6p. A shell may have gaps between its marks, so its centre is a mean and needn't be a level. Weight in a distant band can pull a mark far out, and the centre too.", "Densities of states are of both spins, and are converged to about 5%, except beside narrow peaks and in dips. Those at the Fermi level are averaged over about 0.1 eV, so beside a steep edge they take in its tail.", "The rest of the states lies in shells that aren't named, such as most elements' outer s, or in no orbital, as between the atoms. Most metals' empty p shells aren't projected on, so their neighbours' counts and shares take in part of that weight.", "The d shell of Ho is wide enough to take in part of the neighbours' states, so its weight in the filled states and at the Fermi level can be too high.", "These states are calculated without spin–orbit coupling, which would split Bi 6p.", "The remaining notes are on the crystal's structure and ground state.", "Ho is calculated as trivalent, with its 4f electrons held in the core, so their moment and levels are left out. Its PAW file is pslibrary's, regenerated with an added f projector that was set by agreement with VASP.", "The ground state's values with spin–orbit coupling are our DFT code's without it, plus the changes that VASP finds in r²SCAN, since our DFT code can't add it with our PAW files that hold 4f electrons in the core."], "structure": {"cell": {"a": 7.623, "c": 13.315}, "sites": [["Ho", "4c", 0, 0, 0], ["Ho", "16l", 0.1552, 0.6552, 0.1334], ["Ni", "8h", 0.3678, 0.8678, 0], ["Bi", "4a", 0, 0, 0.25]], "relaxed_in": "r²SCAN", "starting_structure": "a calculated one from the Materials Project"}, "values": {"filled_shells": {"Ho 5d": {"electrons_per_atom": 2.1, "centre_eV": -1.8, "lower_mark_eV": -3.9, "upper_mark_eV": -0.2}, "Ni 3d": {"electrons_per_atom": 8.8, "centre_eV": -2.0, "lower_mark_eV": -2.5, "upper_mark_eV": -1.4}, "Bi 6s": {"electrons_per_atom": 1.6, "centre_eV": -11.49, "lower_mark_eV": -11.6, "upper_mark_eV": -10.0}, "Bi 6p": {"electrons_per_atom": 3.8, "centre_eV": -3.11, "lower_mark_eV": -4.4, "upper_mark_eV": -1.2}}, "states_at_the_fermi_level_per_eV_per_atom": 0.79, "mean_states_per_eV_per_atom_in_ranges_from_the_fermi_level": {"−1.5 to 0 eV": 0.66, "−0.3 to 0 eV": 0.89, "0 to 0.3 eV": 0.88, "0 to 1.5 eV": 1.05}, "shares_at_the_fermi_level_percent": {"Ho 5d": 71, "Ni 3d": 10, "Bi 6p": 2, "the rest": 16}, "states_at_the_fermi_level_per_eV_per_atom_of_its_element": {"Ho 5d": 0.9, "Ni 3d": 0.33, "Bi 6s": 0.028, "Bi 6p": 0.14}}, "ground_state": {"method": "r²SCAN", "program": "our DFT code", "energy_above_hull_meV_per_atom": 17, "magnetic_order_without_4f_moments": "none"}, "notes_on_the_results": {"notes": ["Within 1.5 eV of the Fermi level the density of states, per eV and atom and averaged over about 0.1 eV, is highest (1.61) at +1.35 eV. Within 1.5 eV of the Fermi level it is lowest (0.32) at −1.45 eV."]}, "run_times": {"this_property": ["Our DFT code, r²SCAN single point with density of states (16 atoms, 6×6×6 k-mesh, 10×10×10 k-mesh for the density of states): 51 s on 16 vCPUs (AMD EPYC)."]}}